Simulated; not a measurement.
{"formula": "CrNbVO6", "space_group": "P4_2nm", "property": "refractive index and optical absorption", "method": {"name": "r²SCAN+U by independent particles, moved to HSE06's gap, without excitons, local fields, phonons or spin–orbit coupling", "program": "dft", "known_error": "We have no test on magnets, and in our tests on 54 other crystals with direct gaps over 1.2 eV, it missed the refractive index measured below the gap by 3% on average."}, "notes": ["HSE06 can hold up moments and open a false gap in a compound that is really a metal, as many with one d electron or a mixed valence are.", "The onsets share the error of HSE06's gap. In our tests on 44 magnetic insulators of 3d metals, HSE06 missed the measured gap, mostly an edge of absorption, by 0.7 eV on average, and was usually too wide.", "Coordinates of k are in the reciprocal axes of the conventional cell.", "The remaining notes are on the crystal's structure and ground state.", "In our tests on oxides, the gap in r²SCAN with a U missed measured ones by 0.5 eV on average, and was about as often too wide as too narrow.", "r²SCAN+U can choose the wrong magnetic order, or give one to a crystal that really has none."], "caution": "Some of these results are doubtful; see the notes after them.", "structure": {"cell": {"a": 4.583, "c": 8.994}, "sites": [["Cr", "2a", 0, 0, 0], ["Nb", "2a", 0, 0, 0.3363], ["V", "2a", 0, 0, 0.6684], ["O", "4c", 0.1927, 0.1927, 0.8305], ["O", "4c", 0.1971, 0.1971, 0.4987], ["O", "4c", 0.2053, 0.2053, 0.1662]], "relaxed_in": "r²SCAN+U (U = 1 eV on Cr and 1 eV on V)", "starting_structure": "a calculated one from the Alexandria database"}, "values": {"refractive_index_at_long_wavelengths": 2.51, "electronic_permittivity": 6.32, "refractive_index_at_589_nm": 2.74, "refractive_index_at_589_nm_by_polarisation": {"across c": 2.72, "along c": 2.78}, "birefringence_at_long_wavelengths": 0.067, "birefringence_at_589_nm": 0.062, "abbe_number": null, "onset_of_direct_absorption_at_1_per_μm_eV": 2.46, "onset_above_band_gap_eV": 0.25, "onset_of_direct_absorption_at_10_per_μm_eV": 2.73, "direct_absorption_at_589_nm_per_μm": 0, "efficiency_of_an_ideal_solar_cell_0.5_μm_thick_by_direct_absorption_percent": 11.8}, "ground_state": {"method": "r²SCAN+U", "program": "dft", "energy_above_hull_meV_per_atom": 9, "magnetic_order": "ferromagnetic"}, "notes_on_the_results": {"notes": ["Every transition is moved up by 1.35 eV, which makes the least direct gap 2.38 eV, as in HSE06. The band gap in HSE06 is 2.21 eV, and without phonons nothing is absorbed between the two.", "The transition across r²SCAN+U's least direct gap, at a point near k = (0.23, 0.23, 0), is forbidden or nearly so: its Kane energy 2|p|²/m is under 0.01 eV. The first transition at that point whose mean Kane energy is 1 eV or more lies 2.28 eV higher.", "Some polarisation reaches 1 per μm at 2.44 eV, and at 2.53 eV all of them do, a spread of 0.09 eV. By axis, it is first reached at 2.53 eV across c and 2.44 eV along c.", "Up to 9 eV, the mean ε₂, smoothed, has peaks of 5.0 at 3.3 eV, 6.9 at 5.2 eV and 6.8 at 6.5 eV.", "The mean index rises by 0.3437 from 656 to 486 nm, for an Abbe number of 5.1, which doesn't count, since the crystal absorbs at or near those wavelengths.", "Sunlight (AM1.5G) offers 10.4 mA/cm² above the band gap of 2.21 eV, of which a film 500 nm thick on a mirror, with no reflection at its front, absorbs 6.8 by direct transitions. With only the radiative loss of a perfect absorber with that gap, a film's efficiency would be 11.8%. That is as uncertain as the absorption near the edge.", "The shift exceeds the gap that it corrects, so the strength of the absorption near the edge is uncertain. Where that absorption is strong, the index is uncertain too, even at long wavelengths. In a magnet one shift for all transitions is crude, and those within an ion's own shell, which colour many such crystals, are missing."]}, "run_times": {"this_property": ["HSE06 single point with band energies (18 atoms, 75 k-points, bands at 9 k-points, spin-polarised): 98 s on 16 vCPUs (AMD EPYC).", "r²SCAN+U single point with independent-particle optics, 2 runs (18 atoms, 192 k-points, spin-polarised): 94 s (1 k-point for the optics, 53 empty bands) and 30 min (76 empty bands) on 4 vCPUs (AMD EPYC).", "Together these used 2.5 vCPU-hours."]}}